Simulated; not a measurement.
{"formula": "Ta2PdSe4S2", "space_group": "C2/m", "property": "one free layer's structure and bands, and the energy to peel it off the crystal", "method": {"name": "r²SCAN+rVV10", "program": "dft", "known_error": "In our tests its exfoliation energies lay within the wide scatter of measurements for three crystals and 35% under the one measurement for a fourth, and of gapless layers only graphene has been compared, whose work function it put 0.3 eV too low."}, "notes": ["The layer's values leave out spin–orbit coupling.", "The shortest contact between the crystal's layers is Se–Se.", "The layer was relaxed with about 14 Å of vacuum between its images, keeping its symmetry, and wasn't tested for distortions or unstable vibrations. Its cell is converged to about 0.3% by its stress, with any steps made between relaxations in fixed cells.", "The space group and the ground state are the bulk crystal's, as are the sizes of the errors in the later notes, though their warnings about the method hold for the layer too."], "caution": "Some of these results are doubtful; see the notes after them.", "structure": {"free_layer": {"layer_group_in_its_standard_setting": "c2/m11", "cell": {"a": 3.34, "b": 9.502, "gamma": 100.12}, "columns": ["element", "x", "y", "height_Å"], "atoms": [["Pd", 0.0, 0.0, 0.0], ["Ta", 0.352, 0.7041, -0.483], ["Ta", 0.648, 0.2959, 0.483], ["Se", 0.9227, 0.8454, -1.988], ["Se", 0.7555, 0.5109, -1.395], ["Se", 0.2445, 0.4891, 1.395], ["Se", 0.0773, 0.1546, 1.988], ["S", 0.1074, 0.2149, -1.189], ["S", 0.8926, 0.7851, 1.189]], "relaxed_in": "r²SCAN+rVV10"}, "bulk_crystal": {"cell": {"a": 12.446, "b": 3.345, "c": 10.578, "beta": 118.29}, "sites": [["Pd", "2a", 0, 0, 0], ["Ta", "4i", 0.3185, 0, 0.7104], ["Se", "4i", 0.2243, 0, 0.1302], ["Se", "4i", 0.3459, 0, 0.4678], ["S", "4i", 0.0167, 0, 0.2303]], "relaxed_in": "r²SCAN+rVV10", "starting_structure": "a calculated one from the Open Quantum Materials Database"}}, "values": {"exfoliation_energy_meV_per_Å2": 21.5, "exfoliation_energy_meV_per_atom": 75, "layer_band_gap_eV": 0.0, "layer_states_at_fermi_level_per_eV_per_atom": 0.13, "layer_band_overlap_eV": 0.26, "layer_work_function_eV": 5.4, "layer_magnetic_order": "none", "layer_thickness_between_outermost_nuclei_Å": 3.98, "layer_strain_when_freed_percent": {"least": -0.4, "greatest": -0.1}, "layer_spacing_in_the_crystal_Å": 6.17, "shortest_contact_between_layers_Å": 3.53}, "ground_state": {"method": "r²SCAN+rVV10", "program": "dft", "energy_above_hull_meV_per_atom": 19, "magnetic_order": "none"}, "notes_on_the_results": {"notes": ["The layer's bands overlap only slightly, and the method makes gaps too narrow, so the real layer may have one.", "The remaining notes are on the crystal's structure and ground state.", "The crystal lies 19 meV per atom above another structure of this formula, one from OQMD in space group C2/m too but with its atoms arranged differently."]}, "run_times": {"this_property": ["r²SCAN+rVV10 single point, 10 runs (9 atoms): from 9 s (102 k-points, cell with vacuum) to 63 s (1,122 k-points) on 16 vCPUs, summing to 6.4 min.", "r²SCAN+rVV10 relaxation in a fixed cell, 4 runs (9 atoms, 102 k-points, cell with vacuum): from 10 s to 31 s (both of those: 4 steps) on 16 vCPUs, summing to 73 s.", "r²SCAN+rVV10 single point with band energies, 3 runs (9 atoms, 102 k-points, cell with vacuum): from 8 s (bands at 20 k-points) to 35 s (bands at 114 k-points) on 16 vCPUs, summing to 72 s.", "Together these used 2.4 vCPU-hours."]}}